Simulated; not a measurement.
{"formula": "Ca3AuSb", "space_group": "P2_1/m", "property": "electric field gradients and quadrupole couplings", "method": {"name": "r²SCAN+rVV10", "program": "dft", "known_error": "These runs use the DFT code's usual PAW data, as the ground state did."}, "notes": ["The gradients are for atoms at rest. Vzz is the tensor's principal value of largest size. A coupling is the size of eQVzz/h, for the isotope's tabulated quadrupole moment Q (Stone, IAEA, INDC(NDS)-0833, 2021). A site's number counts its element's sites in the structure's order.", "Spin–orbit coupling is left out, which can move the gradients at and beside Au and Sb. In our tests it moved some heavy elements' by next to nothing, and Bi's in Bi₂Se₃ by over half.", "The gradients are those of the magnetic state, whose order, uneven filling of the orbitals or slight distortion can give a site a gradient or an asymmetry that the structure's symmetry forbids. Where it makes a site's atoms differ, the largest is given. An NQR line leaves out the hyperfine field of that order, which would split it."], "caution": "Some of these results are doubtful; see the notes after them.", "values": {"sites": {"Ca1": {"Vzz_1e21_V_per_m2": 2.9, "asymmetry": 0.54, "isotope": "43Ca", "quadrupole_coupling_size_MHz": 2.86, "highest_NQR_line_MHz": 0.594}, "Ca2": {"Vzz_1e21_V_per_m2": -2.62, "asymmetry": 0.69, "isotope": "43Ca", "quadrupole_coupling_size_MHz": 2.58, "highest_NQR_line_MHz": 0.525}, "Ca3": {"Vzz_1e21_V_per_m2": -1.19, "asymmetry": 0.26, "isotope": "43Ca", "quadrupole_coupling_size_MHz": 1.17, "highest_NQR_line_MHz": 0.249}, "Au": {"Vzz_1e21_V_per_m2": -16.8, "asymmetry": 0.75, "Vzz_axis": "along b", "isotope": "197Au", "quadrupole_coupling_size_MHz": 223, "highest_NQR_line_MHz": 121}, "Sb": {"Vzz_1e21_V_per_m2": -9.24, "asymmetry": 0.76, "isotope": "121Sb", "quadrupole_coupling_size_MHz": 121, "highest_NQR_line_MHz": 33.4}}}, "structure": {"cell": {"a": 8.037, "b": 4.596, "c": 8.55, "beta": 112.86}, "sites": [["Ca", "2e", 0.0535, 0.25, 0.2263], ["Ca", "2e", 0.3293, 0.25, 0.9378], ["Ca", "2e", 0.655, 0.25, 0.4077], ["Au", "2e", 0.072, 0.25, 0.5951], ["Sb", "2e", 0.668, 0.25, 0.8063]], "relaxed_in": "r²SCAN+rVV10", "starting_structure": "a calculated one from the Alexandria database"}, "ground_state": {"method": "r²SCAN+rVV10", "program": "dft", "energy_above_hull_meV_per_atom": 96, "magnetic_order": "ferromagnetic", "kind_of_order_is_decided_in_this_method": false}, "notes_on_the_results": {"notes": ["By Löwdin's projections in the DFT code, Au's d orbitals hold 9.67 electrons, and dxy + dx²−y² − (dxz + dyz)/2 − dz² is 0.00, with z along the axis of Vzz. These counts move charge from anions to cations, so they compare only between sites with like neighbours, and to about 0.03 electron. A positive imbalance makes Vzz more positive, but uneven p orbitals, which aren't counted, often outweigh it.", "The gradient at Au is less sure than the known error says. Those of linear gold(I) were 11 to 38% too small, and those of square-planar gold(III) up to 1.9 mm/s off, most of all where the measured one is near zero.", "At Ca1, Ca2, Ca3 and Sb, a coarser mesh of k-points may change the gradient by up to a quarter, or by 0.04 × 10²¹ V/m² where it is small.", "The remaining notes are on the crystal's structure and ground state.", "The magnetic order is undecided, since a rougher run with opposed spins, which are slight within the atomic spheres, ended near or below parallel spins and wasn't followed up. DFT often gives a metal weak moments that the real one lacks, so this one's may not be real."]}, "run_times": {"this_property": ["r²SCAN+rVV10 single point with electric field gradients (10 atoms, 1,440 k-points, spin-polarised): 2.3 min on 16 vCPUs (Intel Xeon).", "r²SCAN+rVV10 single point with electric field gradients on a coarser k-mesh as a check (10 atoms, 616 k-points, spin-polarised): 3.0 min on 16 vCPUs (Intel Xeon).", "r²SCAN+rVV10 single point (10 atoms, 324 k-points, spin-polarised): 88 s on 16 vCPUs (Intel Xeon).", "Together these used 1.8 vCPU-hours."]}}